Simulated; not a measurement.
{"formula": "BaPbBe2F8", "space_group": "C2/m", "property": "band gap", "method": {"name": "HSE06, without phonons or spin–orbit coupling, but for the values that name the coupling", "program": "dft", "known_error": "In our tests on ten halides of Tl or Pb, HSE06 without spin–orbit coupling missed the measured gap by 0.3 eV on average, either way."}, "notes": ["The change that spin–orbit coupling makes to the gap is from HSE06 made self-consistent with it.", "In our tests on five halides of Tl or Pb, HSE06's gap with the coupling was 0.4 to 1.0 eV narrower than the measured one.", "Coordinates of k are in the reciprocal axes of the conventional cell."], "structure": {"cell": {"a": 7.753, "b": 5.324, "c": 8.622, "beta": 91.98}, "sites": [["Ba", "2a", 0, 0, 0], ["Pb", "2c", 0, 0, 0.5], ["Be", "4i", 0.4152, 0, 0.7416], ["F", "4i", 0.3095, 0, 0.5862], ["F", "4i", 0.3239, 0, 0.9007], ["F", "8j", 0.0281, 0.2605, 0.7418]], "relaxed_in": "r²SCAN", "starting_structure": "a calculated one from the Alexandria database"}, "values": {"band_gap_eV": 7.07, "gap_type": "direct", "valence_top_at": "zone-boundary point k = (0.5, 0.5, −0.5)", "conduction_bottom_at": "zone-boundary point k = (0.5, 0.5, −0.5)", "least_direct_gap_eV": 7.07, "band_gap_with_spin_orbit_eV": 6.46, "least_direct_gap_with_spin_orbit_eV": 6.46}, "ground_state": {"method": "r²SCAN", "program": "dft", "energy_above_hull_meV_per_atom": 59, "band_gap_eV": 6.1, "band_gap_with_spin_orbit_eV": 5.47, "magnetic_order": "none"}, "run_times": {"this_property": ["HSE06 single point (12 atoms, 32 k-points): 7 s on 16 vCPUs (Intel Xeon).", "HSE06 single point with band energies (12 atoms, 30 k-points, bands at 1 k-point): 9 s on 16 vCPUs (Intel Xeon).", "HSE06+SOC single point with band energies (12 atoms, 30 k-points, bands at 1 k-point): 64 s on 16 vCPUs (Intel Xeon).", "Together these used 21 vCPU-minutes."]}}